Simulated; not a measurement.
{"formula": "YCo3Ga2", "space_group": "P6/mmm", "property": "phonon-limited electrical resistivity", "method": {"name": "An attempt at harmonic phonons and their coupling to each spin's electrons by linear response in PBEsol, without spin–orbit coupling, and then at the Boltzmann equation with the spins held as they came out, whose result our own script scales to the converged plasma energies", "program": "dft", "known_error": "It leaves out magnons and disorder of the spins, and in our tests it gave 0.24 to 0.79 times the measured resistivities of seven magnets that are ordered at 300 K, and Fe's current a polarisation of 21%, against 77% measured in a film (arXiv:2412.20531). Those runs had passed the checks that this one failed."}, "notes": ["Magnons and disorder of the spins are left out. They add to the resistivity and mix the two spins' currents, the more so the nearer the ordering temperature is, which isn't calculated here.", "These numbers are for spins that are held in order, which can itself make directions differ. If the real crystal orders only below 300 K, or not at all, then at 300 K its current isn't polarised, and any disordered moments may scatter more than the phonons do.", "It's in PBEsol since we don't run r²SCAN's linear response on magnets.", "The remaining notes are on the crystal's structure and ground state.", "A real form can lie above another if it is made at high pressure or temperature. DFT can also misrank two forms, as r²SCAN puts rutile above anatase, and hcp Co above bcc.", "r²SCAN puts the magnetic metals Cr, Fe and Co too low in energy beside many of their compounds, so one that has been made can seem unstable, most of all where that element is among its competing phases.", "r²SCAN can give a metal moments that are too large, or that the real one lacks, and can choose the wrong order."], "caution": "Some of these results are doubtful; see the notes after them.", "values": {"resistivity_300K_microohm_cm": null}, "structure": {"cell": {"a": 8.781, "c": 3.992}, "sites": [["Y", "1a", 0, 0, 0], ["Y", "2d", "1/3", "2/3", 0.5], ["Co", "3f", 0.5, 0, 0], ["Co", "6l", 0.1856, 0.3712, 0], ["Ga", "6k", 0.3073, 0, 0.5]], "relaxed_in": "r²SCAN", "starting_structure": "a measured one from the Crystallography Open Database"}, "ground_state": {"method": "r²SCAN", "program": "dft", "energy_above_hull_meV_per_atom": 76, "magnetic_order": "antiferromagnetic"}, "notes_on_the_results": {"notes": ["No value is given. PBEsol loses or turns 71% of its moments, so the response would be of another state than the ground state's. Either state may be the real one.", "The run's numbers follow all the same. They may be far off.", "The DFT code relaxed the crystal again in PBEsol, starting from the ground state's magnetic order, where its volume is 3.9% smaller and its cell's proportions change by 6%. The moments within its atoms' spheres are 73% below the ground state's. Linear response gave its harmonic phonons and their coupling to each spin's electrons, on a mesh that stands for a supercell 15 Å wide.", "With the spins held as they came out, the Boltzmann equation gives a perfect crystal 40.1 μΩ cm from phonons at 300 K, as the inverse of its mean conductivity. It is 101 in the plane of a and b, and 18.2 along c. The mean free path, weighted by the current, is 5.06 nm.", "Carriers, in PBEsol: those of each spin have a plasma energy of 1.97 eV and 0.27 states per eV per atom, with λ = 0.22 and λ_tr = 0.23. λ_tr counts each collision by how much it turns the current.", "The two spins conduct alike along every direction, so the current isn't polarised.", "By Drude's formula, the resistivity is scaled from the plasma energies on the Fermi surface's mesh to the converged ones. On half as many points along each axis of that mesh, it differs by up to 10%. For any spin that carries much of the current, the full mesh's density of states is within 3% of the converged one. The phonons' own mesh wasn't refined.", "The remaining notes are on the crystal's structure and ground state.", "Another structure of this formula, one built by analogy with a form of TbCo₃Ga₂, in space group P-62m, lies 21 meV per atom below the crystal."]}, "run_times": {"this_property": ["PBEsol single point, 2 runs (36 atoms, spin-polarised): 32 s (3×3×3 k-mesh) and 2.2 min (252 k-points) on 4 vCPUs (AMD EPYC).", "PBEsol relaxation (36 atoms, 5×5×5 k-mesh, spin-polarised, 7 steps): 6 s on one H100 GPU.", "PBEsol DFPT electron–phonon coupling with its ground state and Boltzmann resistivity (36 atoms, 4×4×4 k-mesh, 2×2×2 q-mesh, 12×12×12 fine k- and q-mesh, spin-polarised): 18 h on 60 vCPUs (Intel Xeon).", "Together these used 1051 vCPU-hours and 6 s of an H100."]}}